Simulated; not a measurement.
{"kind": "a ferroelectric domain wall in a random alloy", "material": "Zn₀.₅₀₀Mg₀.₅₀₀O", "phase": "wurtzite (P6₃mc), whose non-polar parent has flat hexagonal layers. That phase is assumed, and needn't be the stable one, nor switch in practice", "condition": "on its own relaxed lattice", "wall": "180° wall on (11-20), the armchair inversion boundary", "method": "Plane-wave PAW DFT at 0 K, with no applied field and no zero-point energy, in the DFT code, whose builds are named with the runs below. The main method is r²SCAN+rVV10, on whose forces the structures were relaxed. The periodic cell has 240 sites and two walls, and is 24 Å long. It holds one random arrangement (number 1), with the guests spread evenly over the planes, and its lattice is the single domain's, relaxed in the host's shape. The wall's energy is the mean of four walls, from two cells in which the domains have changed places, so that the alloy's local preference for either domain cancels. One wall was then put at four places, 1.6 Å apart, which climbing elastic bands join, with the wall held flat, so that all the rows of atoms in one plane reverse together. A wall that moves row by row meets lower barriers. The learned potential PET-MAD proposed starts and steps. It relaxed 6 shaken copies of each single domain, 11 of each place of the wall and several starting paths for each band, and DFT tried the lowest. A copy of a single domain in which a row had reversed wasn't counted, though in a rich alloy one can be lower. The values in r²SCAN, PBEsol, LDA and HSE06 are single points on the main method's structures, stretched as each one's lattice of the pure host is, which tend to agree better than separate relaxations would. In a rich alloy the pure host's stretch leaves the other methods under stress. The DFT code's energies are on a shifted 2×2×1 k-mesh, at a cutoff of 540 eV (510 in HSE06). Its search for lower electronic states was on for each of those points, which were closed shells, without spin.", "numerical_checks": "One arrangement in a small cell is only a sample. Along one series of AlScN the wall's energy strayed from a smooth trend by up to about 20%. Barriers hold only for the cell that is named, since in AlN eight lone defects' effects on one changed by 100% of their mean size, on average, in a cell of twice the area.", "series": ["The 180° wall on (11-20), the armchair inversion boundary, in ZnO alloyed with Mg, in arrangement 1, changing the share of its Zn that is replaced", "The 180° wall on (11-20), the armchair inversion boundary, in ZnO with about 50% of its Zn replaced, in arrangement 1, changing the guests"], "lab_check": "No measured barrier or binding energy was found, nor any directly measured wall energy, so those are unchecked. The main method met five of six marks on walls' structure and gap, which were set beforehand. At GaN's (10-10) wall one domain's Ga layers lie 7.5 pm along c from the other's N layers, against a measured 8 ± 1 (7% less), and the wall expands by 4.7 pm, against 0 ± 4, which is the miss (1.7% of the planes' spacing; Labat et al., doi:10.1021/acsnano.5b03857). That plane is lower than (11-20), as is seen. The gap there is unchanged within 0.4%, where luminescence suggests a fall of 0.55% (arXiv:1607.04036). That met its mark only barely, so small changes of a gap shouldn't be trusted. In GaN with 31% Sc, the steps between facing columns are 2% larger for the metals, and 15% smaller for N, than those imaged in a film that its authors modelled at that share (arXiv:2312.08645).", "wall_energy_mJ_per_m2": {"r²SCAN+rVV10": 187, "r²SCAN": 172, "PBEsol": 168, "LDA": 190, "HSE06": 154}, "mean_barrier_of_the_three_steps_in_both_directions_mJ_per_m2": {"r²SCAN+rVV10": 121, "r²SCAN": 121, "PBEsol": 114, "LDA": 126, "HSE06": 122}, "agreement": "The methods agree on the sign of the wall's energy, and span 19% of the largest value. The methods agree on the sign of the mean barrier to one step of the wall, and span 10% of the largest value.", "frame": "The wall lies in the xy plane, with the domain A above it and B below, and a step moves it upwards, so that B grows. From the non-polar parent, A's cations are shifted against its anions towards +x, and B's towards −x, and at a 90° wall both towards +z as well. A row is a line of atoms along x.", "steps": [{"band": 1, "cations_in_the_rows_that_reverse": {"Zn": 4, "Mg": 4}, "barrier_upwards_and_downwards_eV": {"r²SCAN+rVV10": [0.897, 0.932], "r²SCAN": [0.901, 0.936], "PBEsol": [0.859, 0.896], "LDA": [0.927, 0.968], "HSE06": [0.908, 0.942]}}, {"band": 2, "cations_in_the_rows_that_reverse": {"Mg": 4, "Zn": 4}, "barrier_upwards_and_downwards_eV": {"r²SCAN+rVV10": [0.856, 0.809], "r²SCAN": [0.861, 0.814], "PBEsol": [0.808, 0.757], "LDA": [0.874, 0.817], "HSE06": [0.889, 0.841]}}, {"band": 3, "cations_in_the_rows_that_reverse": {"Zn": 4, "Mg": 4}, "barrier_upwards_and_downwards_eV": {"r²SCAN+rVV10": [0.858, 0.88], "r²SCAN": [0.859, 0.882], "PBEsol": [0.796, 0.817], "LDA": [0.856, 0.88], "HSE06": [0.865, 0.892]}}], "in_r²SCAN+rVV10": {"lattice_Å": {"a": 3.247, "c": 5.133}, "shift_between_the_domains_as_a_share_of_the_pure_host's": 0.941, "wall's_area_in_the_cell_Å2": 115.5, "pure_host's_wall_energy_mJ_per_m2": 213, "bonds_and_charges": {"about": "An ion's neighbours are the counter-ions within 1.27 times the mean of its three shortest bonds.", "in_a_single_domain": {"Zn": {"ions_by_number_of_neighbours": {"4": 60}, "shortest_mean_longest_bond_Å": [1.957, 1.974, 1.995], "least_and_most_Bader_charge": [1.26, 1.28]}, "O": {"least_and_most_Bader_charge": [-1.72, -1.3]}, "Mg": {"ions_by_number_of_neighbours": {"4": 60}, "shortest_mean_longest_bond_Å": [1.95, 1.962, 1.977], "least_and_most_Bader_charge": [1.73, 1.74]}}, "within_2.9_Å_of_the_walls": {"Zn": {"ions_by_number_of_neighbours": {"4": 32}, "shortest_mean_longest_bond_Å": [1.929, 1.974, 2.058], "least_and_most_Bader_charge": [1.26, 1.28]}, "O": {"least_and_most_Bader_charge": [-1.72, -1.3]}, "Mg": {"ions_by_number_of_neighbours": {"4": 32}, "shortest_mean_longest_bond_Å": [1.928, 1.96, 2.013], "least_and_most_Bader_charge": [1.73, 1.74]}}}}, "gap_on_the_k-mesh,_which_misses_Γ,_in_a_single_domain_and_with_the_walls_eV": {"r²SCAN+rVV10": [3.02, 3.02], "HSE06": [4.21, 4.2]}, "structure_in_r²SCAN+rVV10": {"about": "The atoms within 2.9 Å of the plane where the domains were joined, in Å.", "cell": [[10.265, 0.0, 0.0], [0.0, 11.248, 0.0], [0.018, 2.811, 24.489]], "atoms": ["Mg -0.417 4.596 -2.469", "Zn 2.147 6.465 -2.478", "O 0.165 6.461 -2.467", "O 2.742 4.586 -2.484", "Mg -0.422 10.219 -2.460", "Zn 2.149 0.843 -2.467", "O 0.164 0.845 -2.465", "O 2.746 10.212 -2.472", "Mg 4.713 4.603 -2.442", "Zn 7.283 6.469 -2.438", "O 5.302 6.470 -2.462", "O 7.882 4.594 -2.485", "Mg 4.712 10.246 -2.481", "Zn 7.286 0.842 -2.485", "O 5.307 0.849 -2.467", "O 7.873 10.212 -2.459", "Zn -0.401 1.815 -0.863", "Zn 2.189 3.630 -0.870", "O 0.154 3.664 -0.856", "O 2.772 1.781 -0.862", "Mg -0.357 7.427 -0.849", "Mg 2.174 9.294 -0.852", "O 0.169 9.293 -0.855", "O 2.678 7.418 -0.847", "Mg 4.775 1.804 -0.854", "Zn 7.303 3.664 -0.874", "O 5.270 3.669 -0.842", "O 7.807 1.789 -0.848", "Zn 4.726 7.429 -0.861", "Mg 7.283 9.255 -0.859", "O 5.283 9.292 -0.868", "O 7.905 7.421 -0.856", "Mg 0.211 10.245 0.857", "Zn 2.804 0.816 0.856", "O -0.371 0.847 0.856", "O 2.215 10.227 0.868", "Mg 0.244 4.592 0.866", "Zn 2.758 6.461 0.872", "O -0.290 6.456 0.852", "O 2.247 4.584 0.862", "Zn 5.373 10.230 0.874", "Mg 7.897 0.836 0.865", "O 4.855 0.848 0.857", "O 7.414 10.207 0.842", "Mg 5.356 4.626 0.853", "Zn 7.935 6.451 0.858", "O 4.794 6.476 0.850", "O 7.363 4.597 0.866", "Zn 0.249 7.412 2.474", "Mg 2.821 9.297 2.464", "O -0.350 9.293 2.473", "O 2.239 7.424 2.487", "Zn 0.251 1.800 2.449", "Zn 2.847 3.653 2.485", "O -0.361 3.660 2.465", "O 2.242 1.779 2.464", "Zn 5.390 7.404 2.456", "Mg 7.945 9.265 2.455", "O 4.793 9.285 2.479", "O 7.369 7.401 2.472", "Mg 5.365 1.768 2.499", "Mg 7.940 3.637 2.466", "O 4.823 3.650 2.463", "O 7.326 1.783 2.473"]}, "run_times": ["r²SCAN+rVV10 relaxation of the unit cell, with starts or steps proposed by the learned potential PET-MAD, and its Berry phases (4 atoms): 22 s on 8 vCPUs (AMD EPYC).", "r²SCAN+rVV10 relaxations and elastic bands of a clean wall in the DFT code, with starts or steps proposed by the learned potential PET-MAD (60 atoms): 844 s on 8 vCPUs (AMD EPYC).", "r²SCAN+rVV10 single points, with a search for lower electronic states (60 atoms): 84 s on 8 vCPUs (AMD EPYC).", "r²SCAN+rVV10 relaxations of the alloy's two single domains, in the DFT code, with starts or steps proposed by the learned potential PET-MAD (240 atoms): 335 s on 16 vCPUs (AMD EPYC).", "r²SCAN+rVV10 relaxations of the alloy with the wall at one place, in the DFT code, with starts or steps proposed by the learned potential PET-MAD, 5 runs (240 atoms): 241 to 381 s each on 16 vCPUs (AMD EPYC).", "r²SCAN+rVV10 elastic bands of one step of the wall, in the DFT code, with starts or steps proposed by the learned potential PET-MAD, 3 runs (240 atoms): 2,315 to 6,804 s each on 16 vCPUs (Intel Xeon, Intel Xeon 6975P-C).", "r²SCAN+rVV10 single points, with a search for lower electronic states (240 atoms): 747 s on 16 vCPUs (AMD EPYC).", "r²SCAN relaxation of the unit cell, with starts or steps proposed by the learned potential PET-MAD, and its Berry phases (4 atoms): 23 s on 8 vCPUs (AMD EPYC).", "r²SCAN single points, with a search for lower electronic states (240 atoms): 678 s on 16 vCPUs (AMD EPYC).", "PBEsol relaxation of the unit cell, with starts or steps proposed by the learned potential PET-MAD, and its Berry phases (4 atoms): 19 s on 8 vCPUs (AMD EPYC).", "PBEsol single points, with a search for lower electronic states (240 atoms): 873 s on 16 vCPUs (AMD EPYC).", "LDA relaxation of the unit cell, with starts or steps proposed by the learned potential PET-MAD, and its Berry phases (4 atoms): 22 s on 8 vCPUs (AMD EPYC).", "LDA single points, with a search for lower electronic states (240 atoms): 1,761 s on 16 vCPUs (Intel Xeon Platinum 8488C).", "HSE06 relaxation of the unit cell, with starts or steps proposed by the learned potential PET-MAD (4 atoms): 25 s on 8 vCPUs (AMD EPYC).", "HSE06 single points, with a search for lower electronic states (240 atoms): 8,121 s on 32 vCPUs (AMD EPYC)."]}